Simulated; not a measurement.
{"material": "amorphous SiO₂/largely crystalline HfO₂ with an oxide layer of 75% Nb and 25% Al", "family": "dipole layers between amorphous silica and largely crystalline hafnia", "design": {"dopant": "Nb", "codopant": "Al", "share": 25}, "added_cations_1e14_per_cm2": {"Al": 1.81, "Nb": 5.44}, "method": "Learned potentials made this structure. NEP89 quenched the two films, and PET-MAD relaxed them, and then, with every mass set to 25 u, melted the middle of the stack at 5000 K, held it at 3200 K for 4.5 ps, cooled it to 1400 K in 9 ps and then to 100 K, and relaxed it. r²SCAN at 500 eV (PAW, Γ point, dipole correction) then relaxed it for up to 12 steps, towards 0.12 eV/Å. Atoms tagged 0 stayed where the potentials put them, and those tagged 2 moved as one body. The undoped stacks' and crystalline oxides' values were calculated beforehand in the DFT code, with the same PAW files. A threshold shift is the vacuum step of a blank, which is the same stack with a layer of HfO₂, less this stack's.", "check_against_measurements": "This method missed its check: for six elements, differences between mean shifts were 0.32 V off, where 0.25 was allowed and predicting no change gives 0.44. That supports a large change's direction, and not its size. The other quantities are unchecked. Measured with Al alone, in other stacks: +40 mV for each 10¹⁴/cm² (Suarez-Segovia et al., IEEE Electron Device Letters), and +0.12 V for 0.56 nm of its oxide (Zheng et al., IEEE Transactions on Electron Devices, 2022). No measured shift was compared for Nb.", "limits": "There is no silicon channel, gate metal or fixed charge, and the layer was put at the interface by hand. The potentials have no explicit long-range electrostatics. PET-MAD's energies favour large dipoles more than r²SCAN's do, so it probably exaggerates differences between layers. The slab's free faces can set its gap. The melt's height is fixed by an assumed volume for each oxide, which the added thickness mostly repeats.", "note": "This is one small glass. Its step scatters from glass to glass by 0.6 to 1.2 V, depending on the layer, so only the mean of many is a prediction. A state's shares are as the DFT code divides it among the atoms, and another division would give other shares.", "zero_of_the_shifts": "The blank only adds HfO₂ to HfO₂, which should shift nothing, yet its vacuum step lies 0.26 ± 0.05 V from that of the stack with no layer, for an unknown cause. So the zero of these shifts is unsure by about that much, and those from the blank were mostly more negative than the measured ones. This layer's mean shift is negative from the blank and positive from the stack with no layer, so the calculation doesn't show which way it moves a threshold.", "threshold_shift_of_all_cells_V": {"mean": -0.023, "standard_error": 0.067, "cells": 127, "mean_from_the_stack_with_no_layer": 0.238}, "r2SCAN": {"vacuum_step_hafnia_less_silica_eV": -1.945, "slab_gap_eV": 3.084, "highest_filled_state_shares": {"Si": 0.01, "O": 0.95, "Hf": 0.03, "Nb": 0.01, "Al": 0.0}, "lowest_empty_state_shares": {"Si": 0.0, "O": 0.31, "Hf": 0.07, "Nb": 0.62, "Al": 0.0}, "threshold_shift_V": -0.197, "largest_force_left_eV_per_angstrom": 0.104, "dopants": {"Al": {"effective_coordination_number": 4.25, "oxygen_bond_angstrom": 1.805, "share_of_its_oxygens_on_Si": 0.38, "share_of_its_oxygens_on_Hf": 0.5}, "Nb": {"effective_coordination_number": 4.54, "oxygen_bond_angstrom": 1.922, "share_of_its_oxygens_on_Si": 0.19, "share_of_its_oxygens_on_Hf": 0.59}}, "Si_O_Si_bridges": 43, "oxygens_on_one_Si": 10, "O_O_bonds": 0}, "structure_from_the_learned_potentials": {"cell_angstrom": [10.5, 10.5, 30.0], "elements": "Si Si O O O Si O Si Si O O Si O O Si O O O O O O Si O O Si Si Si Si O O O Si O O O O Si O Si O O O O O Si O O O Si O O Si O Si O O Si O O O Si O Si O O O O O Si O Si O Hf O Hf O O O O O O O O O Hf Hf Hf Hf O O O O O O O Hf Hf Hf O O O O O Hf Hf O O O O Hf O Hf O O O Hf O Hf Hf O Hf O O Hf O O O O Hf Hf Hf O Hf O O O O O Hf O Hf O O O O O O Nb Nb O Nb Nb Al Nb O O O Nb Al O O O O O O O O O O O", "tags": "11010011101110000100101101000010011000100000001101111100010111110011101111111111112121212122211211222122222122221212212212121221212111212111122211111111111111111111111111", "positions_angstrom": [[9.223, 6.465, 12.271], [5.682, 7.493, 9.777], [6.332, 1.3, 5.46], [5.23, 5.395, 13.233], [5.314, 8.679, 8.667], [4.929, 1.329, 6.313], [3.378, 0.518, 12.768], [7.734, 4.066, 10.785], [8.237, 2.744, 13.174], [9.841, 3.925, 7.187], [6.136, 4.06, 11.137], [7.649, 10.454, 13.304], [0.844, 3.456, 11.85], [1.359, 10.039, 5.706], [8.41, 9.022, 7.654], [3.289, 8.158, 5.886], [5.456, 6.79, 6.683], [8.357, 5.383, 11.458], [3.045, 9.826, 7.899], [9.927, 9.384, 7.225], [4.401, 6.59, 10.273], [8.284, 3.799, 7.648], [2.616, 2.082, 10.57], [0.561, 8.822, 13.433], [10.483, 0.13, 6.351], [8.688, 7.914, 14.875], [7.74, 1.018, 6.234], [6.879, 6.454, 7.377], [4.402, 2.863, 6.393], [0.426, 1.409, 7.221], [0.996, 3.942, 14.552], [3.821, 6.833, 6.666], [3.861, 0.31, 5.623], [6.77, 3.272, 13.617], [4.427, 1.428, 15.487], [8.003, 7.577, 7.049], [0.567, 2.962, 7.613], [3.082, 6.84, 8.144], [1.593, 3.353, 10.42], [7.867, 2.301, 7.22], [8.279, 9.181, 9.246], [9.19, 0.723, 5.48], [6.716, 6.516, 8.996], [3.444, 5.372, 6.039], [4.472, 10.071, 8.672], [1.948, 3.514, 7.038], [8.536, 1.268, 13.702], [4.222, 0.062, 10.196], [2.856, 9.693, 6.269], [8.559, 6.826, 13.691], [8.362, 2.785, 11.561], [3.368, 5.729, 9.338], [6.543, 8.129, 10.976], [10.009, 3.884, 15.265], [8.104, 3.951, 9.24], [0.556, 2.949, 9.231], [3.469, 4.04, 6.989], [6.088, 0.287, 13.419], [7.447, 10.14, 7.016], [10.007, 7.925, 15.793], [5.597, 3.89, 12.676], [9.202, 3.82, 13.854], [1.025, 4.551, 13.028], [0.197, 5.883, 12.616], [3.98, 4.497, 8.494], [5.157, 0.792, 7.847], [2.218, 4.887, 10.156], [8.032, 10.089, 11.758], [3.014, 0.613, 11.135], [7.414, 4.981, 6.952], [8.051, 8.794, 10.812], [9.212, 7.767, 11.297], [0.745, 0.59, 20.535], [0.622, 4.628, 18.07], [9.247, 9.063, 19.008], [5.951, 2.688, 20.588], [5.104, 9.261, 16.973], [5.838, 0.102, 20.812], [6.243, 5.372, 17.366], [10.227, 7.17, 18.565], [4.705, 0.58, 18.552], [9.118, 2.742, 20.962], [2.38, 9.59, 24.532], [4.137, 4.049, 18.442], [2.377, 2.906, 23.006], [6.208, 3.884, 18.88], [5.877, 8.155, 23.012], [7.431, 6.586, 20.428], [4.128, 6.752, 22.526], [1.997, 8.156, 17.582], [9.379, 9.586, 24.537], [7.627, 9.274, 22.719], [2.377, 1.53, 24.479], [5.677, 5.4, 20.312], [4.435, 2.824, 12.879], [4.13, 0.241, 24.104], [0.545, 6.58, 16.779], [2.167, 3.704, 18.985], [2.378, 6.78, 24.482], [0.628, 9.273, 22.716], [0.631, 6.752, 22.525], [9.812, 10.293, 17.6], [0.628, 4.023, 22.714], [5.878, 2.907, 23.006], [7.629, 0.239, 24.105], [2.376, 4.338, 24.533], [7.626, 6.754, 22.526], [2.452, 2.597, 17.262], [4.127, 1.502, 22.522], [7.628, 5.49, 24.105], [0.63, 1.502, 22.521], [9.378, 2.906, 23.006], [9.194, 7.714, 20.847], [5.879, 4.335, 24.536], [5.821, 7.942, 20.861], [4.128, 5.49, 24.107], [7.629, 1.502, 22.522], [5.732, 9.336, 19.211], [0.629, 5.489, 24.104], [9.378, 6.777, 24.479], [7.631, 1.261, 20.436], [4.128, 4.024, 22.718], [7.949, 4.983, 19.323], [9.378, 8.156, 23.01], [10.344, 5.311, 20.502], [4.131, 9.276, 22.715], [9.378, 1.526, 24.475], [7.297, 7.808, 18.715], [2.379, 8.156, 23.009], [4.167, 1.315, 20.428], [0.629, 0.241, 24.102], [4.735, 7.069, 15.662], [4.036, 6.598, 20.329], [2.771, 2.85, 20.757], [5.877, 9.584, 24.54], [4.625, 7.494, 18.6], [9.379, 4.336, 24.534], [8.021, 2.466, 18.682], [8.578, 1.211, 17.102], [3.885, 4.508, 15.428], [9.65, 3.835, 19.325], [5.879, 1.524, 24.474], [7.629, 4.024, 22.716], [5.875, 6.775, 24.481], [2.764, 9.543, 15.066], [7.453, 10.35, 18.824], [7.49, 7.491, 15.933], [3.695, 6.052, 14.083], [0.7, 7.001, 20.314], [2.317, 5.692, 19.749], [3.279, 8.352, 16.361], [6.096, 7.116, 17.033], [5.454, 0.627, 16.81], [4.052, 3.111, 16.552], [0.592, 9.105, 19.863], [1.9, 9.929, 11.277], [9.628, 2.646, 16.215], [2.188, 9.209, 13.102], [4.706, 1.287, 13.684], [5.779, 2.572, 17.296], [2.279, 6.73, 15.538], [9.244, 0.043, 20.568], [0.607, 2.239, 19.344], [8.224, 9.321, 14.285], [2.65, 0.118, 20.574], [2.422, 7.793, 20.955], [7.066, 0.535, 16.193], [2.567, 5.084, 13.014], [3.329, 7.674, 13.112], [9.77, 5.295, 15.97]]}, "structure_after_r2SCAN": {"cell_angstrom": [10.5, 10.5, 30.0], "elements": "Si Si O O O Si O Si Si O O Si O O Si O O O O O O Si O O Si Si Si Si O O O Si O O O O Si O Si O O O O O Si O O O Si O O Si O Si O O Si O O O Si O Si O O O O O Si O Si O Hf O Hf O O O O O O O O O Hf Hf Hf Hf O O O O O O O Hf Hf Hf O O O O O Hf Hf O O O O Hf O Hf O O O Hf O Hf Hf O Hf O O Hf O O O O Hf Hf Hf O Hf O O O O O Hf O Hf O O O O O O Nb Nb O Nb Nb Al Nb O O O Nb Al O O O O O O O O O O O", "tags": "11010011101110000100101101000010011000100000001101111100010111110011101111111111112121212122211211222122222122221212212212121221212111212111122211111111111111111111111111", "positions_angstrom": [[9.23, 6.599, 12.224], [5.694, 7.504, 9.78], [6.332, 1.3, 5.46], [5.262, 5.655, 13.188], [5.314, 8.679, 8.667], [4.929, 1.329, 6.313], [3.361, 0.737, 12.693], [7.73, 4.199, 10.759], [8.214, 2.922, 13.172], [9.841, 3.925, 7.187], [6.138, 4.246, 11.12], [7.575, 10.65, 13.22], [0.915, 3.55, 11.851], [1.359, 10.039, 5.706], [8.41, 9.022, 7.654], [3.289, 8.158, 5.886], [5.456, 6.79, 6.683], [8.379, 5.532, 11.376], [3.045, 9.826, 7.899], [9.927, 9.384, 7.225], [4.413, 6.6, 10.27], [8.284, 3.799, 7.648], [2.69, 2.218, 10.478], [0.496, 9.019, 13.355], [10.483, 0.13, 6.351], [8.662, 8.114, 14.77], [7.74, 1.018, 6.234], [6.879, 6.454, 7.377], [4.402, 2.863, 6.393], [0.426, 1.409, 7.221], [1.011, 4.139, 14.503], [3.821, 6.833, 6.666], [3.861, 0.31, 5.623], [6.761, 3.498, 13.609], [4.36, 1.731, 15.407], [8.003, 7.577, 7.049], [0.567, 2.962, 7.613], [3.082, 6.84, 8.144], [1.598, 3.43, 10.384], [7.867, 2.301, 7.22], [8.279, 9.181, 9.246], [9.19, 0.723, 5.48], [6.716, 6.516, 8.996], [3.444, 5.372, 6.039], [4.472, 10.071, 8.672], [1.948, 3.514, 7.038], [8.499, 1.428, 13.667], [4.212, 0.086, 10.185], [2.856, 9.693, 6.269], [8.558, 6.97, 13.64], [8.339, 2.935, 11.568], [3.381, 5.748, 9.326], [6.546, 8.158, 10.98], [10.022, 4.159, 15.204], [8.104, 3.951, 9.24], [0.556, 2.949, 9.231], [3.469, 4.04, 6.989], [6.031, 0.55, 13.33], [7.447, 10.14, 7.016], [9.977, 8.226, 15.684], [5.599, 4.134, 12.658], [9.201, 3.988, 13.818], [1.076, 4.711, 12.968], [0.199, 6.003, 12.541], [3.98, 4.497, 8.494], [5.157, 0.792, 7.847], [2.184, 4.964, 10.115], [7.946, 10.237, 11.682], [3.023, 0.752, 11.068], [7.414, 4.981, 6.952], [8.021, 8.89, 10.81], [9.227, 7.931, 11.308], [0.67, 0.983, 20.428], [0.561, 5.009, 17.934], [9.193, 9.438, 18.885], [5.883, 3.082, 20.498], [5.092, 9.616, 16.869], [5.76, 0.499, 20.685], [6.136, 5.722, 17.285], [10.175, 7.561, 18.44], [4.617, 0.95, 18.432], [9.054, 3.151, 20.839], [2.312, 10.008, 24.405], [4.085, 4.33, 18.353], [2.31, 3.324, 22.88], [6.154, 4.25, 18.776], [5.809, 8.572, 22.886], [7.351, 6.98, 20.303], [4.06, 7.169, 22.4], [1.948, 8.518, 17.502], [9.312, 10.004, 24.41], [7.56, 9.691, 22.593], [2.309, 1.948, 24.352], [5.603, 5.796, 20.19], [4.405, 3.105, 12.862], [4.062, 0.658, 23.977], [0.528, 6.899, 16.675], [2.093, 4.09, 18.86], [2.31, 7.198, 24.355], [0.56, 9.691, 22.59], [0.563, 7.17, 22.399], [9.748, 10.648, 17.478], [0.56, 4.441, 22.587], [5.81, 3.324, 22.88], [7.561, 0.657, 23.978], [2.308, 4.756, 24.406], [7.559, 7.171, 22.399], [2.367, 2.961, 17.16], [4.059, 1.92, 22.396], [7.561, 5.908, 23.979], [0.563, 1.919, 22.394], [9.311, 3.323, 22.88], [9.138, 8.085, 20.724], [5.812, 4.752, 24.409], [5.752, 8.347, 20.735], [4.06, 5.908, 23.981], [7.562, 1.919, 22.395], [5.671, 9.728, 19.082], [0.561, 5.907, 23.978], [9.311, 7.194, 24.353], [7.567, 1.652, 20.329], [4.061, 4.442, 22.592], [7.889, 5.373, 19.226], [9.311, 8.573, 22.884], [10.346, 5.676, 20.351], [4.064, 9.694, 22.588], [9.31, 1.943, 24.348], [7.245, 8.198, 18.604], [2.312, 8.574, 22.883], [4.093, 1.716, 20.304], [0.561, 0.658, 23.976], [4.718, 7.432, 15.534], [3.973, 6.999, 20.207], [2.706, 3.267, 20.642], [5.81, 10.002, 24.414], [4.568, 7.878, 18.476], [9.311, 4.754, 24.407], [7.948, 2.851, 18.585], [8.487, 1.552, 17.017], [3.875, 4.852, 15.385], [9.574, 4.215, 19.18], [5.812, 1.942, 24.347], [7.561, 4.442, 22.59], [5.808, 7.193, 24.355], [2.691, 9.846, 14.984], [7.391, 10.754, 18.702], [7.494, 7.7, 15.864], [3.715, 6.348, 13.994], [0.643, 7.39, 20.179], [2.286, 6.112, 19.548], [3.229, 8.685, 16.284], [6.047, 7.467, 16.923], [5.413, 0.97, 16.695], [3.994, 3.422, 16.471], [0.53, 9.501, 19.744], [1.83, 10.149, 11.228], [9.603, 2.991, 16.226], [2.111, 9.46, 13.042], [4.649, 1.543, 13.616], [5.746, 2.904, 17.194], [2.276, 7.034, 15.49], [9.17, 0.431, 20.465], [0.546, 2.637, 19.243], [8.092, 9.476, 14.176], [2.572, 0.534, 20.508], [2.36, 8.181, 20.825], [7.019, 0.862, 16.057], [2.585, 5.319, 12.975], [3.291, 7.942, 13.043], [9.79, 5.614, 15.809]]}, "run_times": ["melt and quench of 2 cells with the learned potential PET-MAD, 64 runs (170 atoms): 2,141 to 6,332 s each on 4 vCPUs (AMD EPYC, Intel Xeon).", "r²SCAN relaxation, 128 runs (170 atoms): 119 to 1,205 s each on 16 vCPUs (AMD EPYC, Intel Xeon).", "HSE06 single point, 4 runs (170 atoms): 407 to 812 s each on 16 vCPUs (AMD EPYC)."]}